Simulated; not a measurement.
{"series": "Sharp joins with Al3Ti(112)", "what_changes": "the other conductor, and with it the match of the lattices", "about": "These values are gathered from the members' own records, and the series may have further members that aren't given here. A pair of members is compared in the methods that have both. The methods disagree on it if two put it in opposite orders, each by more than any stated margin, and it's otherwise too close to tell if one is within that margin. Signs are counted likewise. A percentage is null where the mean size is within the margin. Agreement between methods doesn't show that they're right.", "quantities": [{"quantity": "the specific resistance at 300 K, in fΩ m²", "methods_and_checks": [{"for": ["Cu(111)", "Ir(111)", "Mo(110)", "Rh(111)", "Ru(0001)", "W(110)"], "about": "Landauer transmission at zero bias between perfect leads, by plane-wave DFT, with every method on one structure. The value is 1/G − (1/G₁ + 1/G₂)/2, where G₁ and G₂ are the ballistic conductances of the two leads alone. This method missed its lab check. On sharp joins of 27 pairs of elemental metals, the main method differed from the resistances measured in cold, mostly sputtered multilayers by a factor of 1.8 on average, with 16 too high, and several off by over threefold. A magnet counted by a quarter of the sum of its two spins' resistances. Without the 4 pairs that mix most in those samples the mean factor was 1.6. Where two pairs' measurements differ by over 75%, it ordered them rightly 83% of the time. Through a layer of h-BN it was many orders of magnitude under the one measurement, whose transferred sheet may not have been in clean contact. We found no usable measurement for a conducting liner, a residue or a compound's join."}, {"for": ["Co(0001)"], "about": "Landauer transmission at zero bias between perfect leads, by plane-wave DFT, with every method on one structure. The value is 1/G − (1/G₁ + 1/G₂)/2, where G₁ and G₂ are the ballistic conductances of the two leads alone. In a magnet each spin's resistance is found alone, and the two are combined in parallel. This method missed its lab check. On sharp joins of 27 pairs of elemental metals, the main method differed from the resistances measured in cold, mostly sputtered multilayers by a factor of 1.8 on average, with 16 too high, and several off by over threefold. A magnet counted by a quarter of the sum of its two spins' resistances. Without the 4 pairs that mix most in those samples the mean factor was 1.6. Where two pairs' measurements differ by over 75%, it ordered them rightly 83% of the time. Through a layer of h-BN it was many orders of magnitude under the one measurement, whose transferred sheet may not have been in clean contact. We found no usable measurement for a conducting liner, a residue or a compound's join."}], "members": [{"member": "Cu(111)", "note": "15:3 cells of Cu:Al3Ti, with their closest rows 11° apart and strains of up to 2.2%.", "r²SCAN": 1.34, "PBEsol": 1.35, "LAK": 1.33}, {"member": "Co(0001)"}, {"member": "Ir(111)", "note": "13:3 cells of Ir:Al3Ti, with their closest rows 21° apart and strains of up to 2.3%.", "r²SCAN": 1.53, "PBEsol": 1.49, "LAK": 1.55, "PBEsol+SOC": 1.5}, {"member": "Mo(110)", "note": "12:3 cells of Mo:Al3Ti, with their closest rows 0° apart and strains of up to 0.8%.", "r²SCAN": 1.73, "PBEsol": 1.7, "LAK": 1.77}, {"member": "Rh(111)", "note": "13:3 cells of Rh:Al3Ti, with their closest rows 21° apart and strains of up to 2.2%.", "r²SCAN": 1.46, "PBEsol": 1.44, "LAK": 1.46}, {"member": "Ru(0001)", "note": "13:3 cells of Ru:Al3Ti, with their closest rows 21° apart and strains of up to 2.0%.", "r²SCAN": 1.62, "PBEsol": 1.62, "LAK": 1.62}, {"member": "W(110)", "note": "12:3 cells of W:Al3Ti, with their closest rows 0° apart and strains of up to 1.1%. Other forms, in r²SCAN: 2.23 (0.00 J/m² higher).", "r²SCAN": 2.28, "PBEsol": 2.1, "LAK": 2.65, "PBEsol+SOC": 2.25}]}, {"quantity": "the work of adhesion (the least, where several interfaces were parted), in J/m²", "methods_and_checks": ["Plane-wave DFT, at 0 K, with the other methods as single points. Works of adhesion missed our lab check, on 12 similar pairs, nearly all with Cu. Clean cells at 0 K differed from the measurements, most of which were made hot, by 99% of their size on average (10 too high)."], "members": [{"member": "Cu(111)", "note": "15:3 cells of Cu:Al3Ti, with their closest rows 11° apart and strains of up to 2.2%.", "r²SCAN": 2.78, "PBEsol": 2.97, "RPBE": 2.19}, {"member": "Co(0001)"}, {"member": "Ir(111)", "note": "13:3 cells of Ir:Al3Ti, with their closest rows 21° apart and strains of up to 2.3%.", "r²SCAN": 4.38, "PBEsol": 4.52, "RPBE": 3.7}, {"member": "Mo(110)", "note": "12:3 cells of Mo:Al3Ti, with their closest rows 0° apart and strains of up to 0.8%.", "r²SCAN": 4.19, "PBEsol": 4.36, "RPBE": 3.61}, {"member": "Rh(111)", "note": "13:3 cells of Rh:Al3Ti, with their closest rows 21° apart and strains of up to 2.2%.", "r²SCAN": 4.34, "PBEsol": 4.53, "RPBE": 3.66}, {"member": "Ru(0001)", "note": "13:3 cells of Ru:Al3Ti, with their closest rows 21° apart and strains of up to 2.0%.", "r²SCAN": 4.13, "PBEsol": 4.32, "RPBE": 3.49}, {"member": "W(110)", "note": "12:3 cells of W:Al3Ti, with their closest rows 0° apart and strains of up to 1.1%.", "r²SCAN": 4.44, "PBEsol": 4.57, "RPBE": 3.85}]}]}